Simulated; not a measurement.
{"formula": "Ni7Pt5", "space_group": "P2", "property": "Bader charges", "method": {"name": "r²SCAN, with Bader's analysis of the density", "program": "our DFT code", "known_error": "In our tests on over 100 crystals, our DFT code's and VASP's mean charges of an element differed by 0.01 e in the median, and by about 0.3 e at most, in perchlorates, where our DFT code's match a calculation with all the electrons."}, "notes": ["Sites are numbered by element in the order of the structure's list, and are given only where an element's atoms differ by 0.05 e or more.", "A Bader charge is not an oxidation state: in a salt it's usually smaller, and in an alloy it also counts how the atoms share the space.", "Our own script averages the atoms' charges, and gives any maximum of the density on a bond between two like atoms of a non-metal or metalloid to those atoms.", "Electrons between the atoms, as in an electride, count as an atom's unless the density has a maximum there.", "The values leave out spin–orbit coupling.", "The remaining notes are on the crystal's structure and ground state.", "r²SCAN can give a metal moments that are too large, or that the real one lacks, and can choose the wrong order."], "values": {"mean_charges_e": {"Ni": 0.33, "Pt": -0.46}, "charges_of_unlike_sites_e": {"Ni1": 0.3, "Ni2": 0.36, "Ni3": 0.36, "Ni4": 0.36, "Ni5": 0.33, "Ni6": 0.28, "Ni7": 0.29, "Pt1": -0.54, "Pt2": -0.42, "Pt3": -0.53, "Pt4": -0.38, "Pt5": -0.41}, "mean_basin_volumes_Å3": {"Ni": 10.4, "Pt": 16.3}}, "structure": {"cell": {"a": 4.533, "b": 7.908, "c": 4.588, "beta": 110.17}, "sites": [["Ni", "1a", 0, 0, 0], ["Ni", "1a", 0, 0.3265, 0], ["Ni", "1a", 0, 0.6677, 0], ["Ni", "1b", 0, 0.4968, 0.5], ["Ni", "1b", 0, 0.8305, 0.5], ["Ni", "1c", 0.5, 0.1642, 0], ["Ni", "1d", 0.5, 0.9969, 0.5], ["Pt", "1b", 0, 0.1523, 0.5], ["Pt", "1c", 0.5, 0.4954, 0], ["Pt", "1c", 0.5, 0.8461, 0], ["Pt", "1d", 0.5, 0.3241, 0.5], ["Pt", "1d", 0.5, 0.6712, 0.5]], "relaxed_in": "r²SCAN", "starting_structure": "a calculated one from the Alexandria database"}, "ground_state": {"method": "r²SCAN", "program": "our DFT code", "energy_above_hull_meV_per_atom": 23, "magnetic_order": "ferromagnetic"}, "run_times": {"this_property": ["Our DFT code, r²SCAN single point with Bader charges (12 atoms, 600 k-points, spin-polarised): 3.9 min on 16 vCPUs (AMD EPYC)."]}}